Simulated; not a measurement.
{"formula": "BiAl2Se4", "space_group": "P4/nnc", "property": "infrared spectrum", "method": {"name": "r²SCAN+rVV10, from the harmonic vibrations at Γ and the Born charges, with the response to a field in r²SCAN", "program": "dft", "known_error": "In our tests of r²SCAN on 200 measured infrared and Raman lines of 41 crystals, half of the frequencies were within 1.6% and nine in ten within 7%, soft ones worst, but no intensity was compared with a measurement."}, "notes": ["By symmetry, the optical modes are 4A1g + 4B1g + 5B2g + 12Eg, seen in Raman spectra alone; 5A2u + 11Eu, seen in infrared spectra alone; and 5A1u + 5A2g + 3B1u + 4B2u, seen in neither.", "Only a few kinds of bond are examined in naming a mode's motion, so it may also stretch others.", "The lines are at their harmonic, transverse frequencies. Stability away from Γ wasn't calculated. Intensities are areas, averaged over directions and for a mole of the formula as it's written. A relative one has the largest as 100, and is null where symmetry forbids the line. Brackets give the direction of the field that is absorbed. Only the main shares of the kinetic energy are given.", "The values leave out spin–orbit coupling.", "The remaining notes are on the crystal's structure and ground state.", "Without spin–orbit coupling, the gap in r²SCAN+rVV10 of a compound of Pb, Bi or Po can be far wider than the real one, as it is in PbTe and Bi₂Te₃.", "With spin–orbit coupling a gap in r²SCAN+rVV10 is usually too narrow, so it needn't be nearer the real one than the gap without."], "caution": "Some of these results are doubtful; see the notes after them.", "values": {"infrared_active_lines": 16, "strongest_line_cm-1": 354, "its_intensity_km_per_mol": 1023, "total_intensity_km_per_mol": 2603, "highest_polar_longitudinal_frequency_cm-1": 449, "lines": [{"frequency_cm-1": 34, "symmetry": "Eg", "relative_intensity": null, "raman_active": true, "kinetic_energy": "Bi 60%, Se 36%"}, {"frequency_cm-1": 44, "symmetry": "A2g", "relative_intensity": null, "raman_active": false, "kinetic_energy": "Bi 99%"}, {"frequency_cm-1": 47, "symmetry": "Eu (⊥ c)", "relative_intensity": 0, "raman_active": false, "kinetic_energy": "Bi 49%, Se 47%"}, {"frequency_cm-1": 57, "symmetry": "Eg", "relative_intensity": null, "raman_active": true, "kinetic_energy": "Bi 75%, Se 24%"}, {"frequency_cm-1": 57, "symmetry": "Eu (⊥ c)", "relative_intensity": 4, "raman_active": false, "kinetic_energy": "Se 54%, Bi 30%, Al 16%"}, {"frequency_cm-1": 59, "symmetry": "A2u (∥ c)", "relative_intensity": 0, "raman_active": false, "kinetic_energy": "Bi 64%, Se 31%"}, {"frequency_cm-1": 64, "symmetry": "Eg", "relative_intensity": null, "raman_active": true, "kinetic_energy": "Se 72%, Al 20%"}, {"frequency_cm-1": 76, "symmetry": "Eg", "relative_intensity": null, "raman_active": true, "kinetic_energy": "Se 76%, Al 15%"}, {"frequency_cm-1": 79, "symmetry": "B2g", "relative_intensity": null, "raman_active": true, "kinetic_energy": "Se 84%, Al 16%"}, {"frequency_cm-1": 84, "symmetry": "Eu (⊥ c)", "relative_intensity": 22, "raman_active": false, "kinetic_energy": "Se 52%, Bi 40%"}, {"frequency_cm-1": 92, "symmetry": "Eu (⊥ c)", "relative_intensity": 0, "raman_active": false, "kinetic_energy": "Se 62%, Bi 24%"}, {"frequency_cm-1": 97, "symmetry": "Eg", "relative_intensity": null, "raman_active": true, "kinetic_energy": "Se 66%, Bi 22%"}, {"frequency_cm-1": 101, "symmetry": "Eu (⊥ c)", "relative_intensity": 5, "raman_active": false, "kinetic_energy": "Se 78%, Al 17%"}, {"frequency_cm-1": 102, "symmetry": "B2u", "relative_intensity": null, "raman_active": false, "kinetic_energy": "Se 92%"}, {"frequency_cm-1": 109, "symmetry": "B1g", "relative_intensity": null, "raman_active": true, "kinetic_energy": "Se 89%"}, {"frequency_cm-1": 111, "symmetry": "A1u", "relative_intensity": null, "raman_active": false, "kinetic_energy": "Bi 79%, Se 20%"}, {"frequency_cm-1": 113, "symmetry": "A1g", "relative_intensity": null, "raman_active": true, "kinetic_energy": "Bi 97%"}, {"frequency_cm-1": 113, "symmetry": "Eg", "relative_intensity": null, "raman_active": true, "kinetic_energy": "Se 77%, Al 19%"}, {"frequency_cm-1": 115, "symmetry": "A2g", "relative_intensity": null, "raman_active": false, "kinetic_energy": "Se 96%"}, {"frequency_cm-1": 121, "symmetry": "B2g", "relative_intensity": null, "raman_active": true, "kinetic_energy": "Se 99%"}, {"frequency_cm-1": 122, "symmetry": "B1u", "relative_intensity": null, "raman_active": false, "kinetic_energy": "Se 100%"}, {"frequency_cm-1": 123, "symmetry": "B2u", "relative_intensity": null, "raman_active": false, "kinetic_energy": "Se 96%"}, {"frequency_cm-1": 126, "symmetry": "A1u", "relative_intensity": null, "raman_active": false, "kinetic_energy": "Se 71%, Bi 21%"}, {"frequency_cm-1": 126, "symmetry": "Eu (⊥ c)", "relative_intensity": 23, "raman_active": false, "kinetic_energy": "Se 90%"}, {"frequency_cm-1": 126, "symmetry": "A2u (∥ c)", "relative_intensity": 0, "raman_active": false, "kinetic_energy": "Se 99%"}, {"frequency_cm-1": 127, "symmetry": "Eg", "relative_intensity": null, "raman_active": true, "kinetic_energy": "Se 84%"}, {"frequency_cm-1": 128, "symmetry": "A1g", "relative_intensity": null, "raman_active": true, "kinetic_energy": "Se 97%"}, {"frequency_cm-1": 131, "symmetry": "A2g", "relative_intensity": null, "raman_active": false, "kinetic_energy": "Se 92%"}, {"frequency_cm-1": 132, "symmetry": "B1g", "relative_intensity": null, "raman_active": true, "kinetic_energy": "Se 100%"}, {"frequency_cm-1": 136, "symmetry": "Eu (⊥ c)", "relative_intensity": 2, "raman_active": false, "kinetic_energy": "Se 86%"}, {"frequency_cm-1": 136, "symmetry": "Eg", "relative_intensity": null, "raman_active": true, "kinetic_energy": "Se 87%"}, {"frequency_cm-1": 137, "symmetry": "A1u", "relative_intensity": null, "raman_active": false, "kinetic_energy": "Se 99%"}, {"frequency_cm-1": 176, "symmetry": "B1u", "relative_intensity": null, "raman_active": false, "kinetic_energy": "Se 100%"}, {"frequency_cm-1": 177, "symmetry": "A2u (∥ c)", "relative_intensity": 0, "raman_active": false, "kinetic_energy": "Se 93%"}, {"frequency_cm-1": 178, "symmetry": "B2g", "relative_intensity": null, "raman_active": true, "kinetic_energy": "Se 90%"}, {"frequency_cm-1": 186, "symmetry": "A1g", "relative_intensity": null, "raman_active": true, "kinetic_energy": "Se 100%"}, {"frequency_cm-1": 203, "symmetry": "A2g", "relative_intensity": null, "raman_active": false, "kinetic_energy": "Se 99%"}, {"frequency_cm-1": 205, "symmetry": "A1u", "relative_intensity": null, "raman_active": false, "kinetic_energy": "Se 99%"}, {"frequency_cm-1": 208, "symmetry": "B2u", "relative_intensity": null, "raman_active": false, "kinetic_energy": "Se 98%"}, {"frequency_cm-1": 210, "symmetry": "B1g", "relative_intensity": null, "raman_active": true, "kinetic_energy": "Se 99%"}, {"frequency_cm-1": 215, "symmetry": "B1u", "relative_intensity": null, "raman_active": false, "kinetic_energy": "Se 100%"}, {"frequency_cm-1": 216, "symmetry": "A1g", "relative_intensity": null, "raman_active": true, "kinetic_energy": "Se 100%"}, {"frequency_cm-1": 297, "symmetry": "Eu (⊥ c)", "relative_intensity": 0, "raman_active": false, "kinetic_energy": "Al 82%, Se 18%", "motion": "stretches Al–Se"}, {"frequency_cm-1": 298, "symmetry": "Eg", "relative_intensity": null, "raman_active": true, "kinetic_energy": "Al 79%, Se 21%", "motion": "stretches Al–Se"}, {"frequency_cm-1": 307, "symmetry": "Eu (⊥ c)", "relative_intensity": 0, "raman_active": false, "kinetic_energy": "Al 81%, Se 19%", "motion": "stretches Al–Se"}, {"frequency_cm-1": 307, "symmetry": "Eg", "relative_intensity": null, "raman_active": true, "kinetic_energy": "Al 80%, Se 20%", "motion": "stretches Al–Se"}, {"frequency_cm-1": 341, "symmetry": "A2u (∥ c)", "relative_intensity": 87, "raman_active": false, "kinetic_energy": "Al 85%, Se 15%", "motion": "stretches Al–Se"}, {"frequency_cm-1": 342, "symmetry": "B2g", "relative_intensity": null, "raman_active": true, "kinetic_energy": "Al 84%, Se 16%", "motion": "stretches Al–Se"}, {"frequency_cm-1": 354, "symmetry": "Eu (⊥ c)", "relative_intensity": 100, "raman_active": false, "kinetic_energy": "Al 80%, Se 20%", "motion": "stretches Al–Se"}, {"frequency_cm-1": 361, "symmetry": "Eu (⊥ c)", "relative_intensity": 11, "raman_active": false, "kinetic_energy": "Al 80%, Se 19%", "motion": "stretches Al–Se"}, {"frequency_cm-1": 362, "symmetry": "Eg", "relative_intensity": null, "raman_active": true, "kinetic_energy": "Al 80%, Se 19%", "motion": "stretches Al–Se"}, {"frequency_cm-1": 375, "symmetry": "Eg", "relative_intensity": null, "raman_active": true, "kinetic_energy": "Al 80%, Se 19%", "motion": "stretches Al–Se"}, {"frequency_cm-1": 390, "symmetry": "B1g", "relative_intensity": null, "raman_active": true, "kinetic_energy": "Al 87%", "motion": "stretches Al–Se"}, {"frequency_cm-1": 393, "symmetry": "B2u", "relative_intensity": null, "raman_active": false, "kinetic_energy": "Al 87%", "motion": "stretches Al–Se"}, {"frequency_cm-1": 417, "symmetry": "A2g", "relative_intensity": null, "raman_active": false, "kinetic_energy": "Al 88%", "motion": "stretches Al–Se"}, {"frequency_cm-1": 422, "symmetry": "A1u", "relative_intensity": null, "raman_active": false, "kinetic_energy": "Al 89%", "motion": "stretches Al–Se"}, {"frequency_cm-1": 426, "symmetry": "B2g", "relative_intensity": null, "raman_active": true, "kinetic_energy": "Al 89%", "motion": "stretches Al–Se"}, {"frequency_cm-1": 449, "symmetry": "A2u (∥ c)", "relative_intensity": 0, "raman_active": false, "kinetic_energy": "Al 92%", "motion": "stretches Al–Se"}]}, "structure": {"origin_choice": 2, "cell": {"a": 7.793, "c": 12.445}, "sites": [["Bi", "4e", 0.25, 0.25, 0.1235], ["Al", "4c", 0.25, 0.75, 0.75], ["Al", "4d", 0.25, 0.75, 0], ["Se", "16k", 0.0785, 0.5893, 0.1253]], "relaxed_in": "r²SCAN+rVV10", "starting_structure": "a calculated one from the Materials Project"}, "ground_state": {"method": "r²SCAN+rVV10", "program": "dft", "energy_above_hull_meV_per_atom": 0, "magnetic_order": "none"}, "notes_on_the_results": {"notes": ["The second strongest line, at 341 cm⁻¹, is 87% as strong as the strongest, so a small error could make them change places.", "The Born charges, as means over directions and each element's atoms, are 3.37 for Bi, 2.50 for Al and −2.09 for Se. A line's dipole needn't follow from the mean Born charges, since their principal values run from 0.78 to 4.66 for Bi, from 1.05 to 3.38 for Al and from −3.40 to −1.09 for Se.", "The remaining notes are on the crystal's structure and ground state.", "The ground state's band edges weren't searched for again with spin–orbit coupling, so its gap with that may be too wide."]}, "run_times": {"this_property": ["r²SCAN+rVV10 finite-difference Γ-point phonons with their ground state (28 atoms, 36 k-points): 6.4 min on 16 vCPUs (AMD EPYC).", "r²SCAN DFPT permittivity and Born charges with their ground state (28 atoms, 36 k-points, further k-points of its own for the field's response): 85 s on 4 vCPUs (AMD EPYC 9R45).", "Together these used 1.8 vCPU-hours."]}}